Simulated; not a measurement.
{"formula": "Au4ZnAl", "space_group": "C2/c", "property": "relaxed structure and formation energy", "method": {"name": "r²SCAN", "program": "dft", "known_error": "On alloys and other crystals with few anions or none in our tests, it missed measured formation enthalpies by 0.05 eV per atom and volumes by 1.5% on average. Its competing phases and elements may have used any of our builds. Put on one zero, their energies agreed within 0.13 meV per atom in nine of ten, but about one magnetic run in fifty ended in another state."}, "notes": ["A learned potential took the relaxation's first steps, and DFT finished it. No distortion of lower symmetry was looked for, except any that an order of spins or orbitals brings, so the crystal may be unstable against one.", "The values with spin–orbit coupling rest on a further run, with no atom moved. All the others leave it out.", "The hull is built from a list of measured and predicted phases of these elements, in the same method. Most of those were relaxed by a learned potential and then loosely by DFT, which in a few left the potential's cell as it was.", "In our tests the cohesive energies of 22 transition metals missed by 0.4 eV per atom on average, and a compound carries its elements' errors in proportion.", "The states at the Fermi level are averaged over about 0.1 eV.", "A label such as Au1 counts that element's sites, in the structure's order.", "The formation energy is relative to fcc Au, hcp Zn and fcc Al.", "Our list of phases has no other structure of this formula, so none was compared."], "values": {"formation_energy_eV_per_atom": -0.2, "energy_above_hull_meV_per_atom": 51, "cohesive_energy_eV_per_atom": 3.33, "band_gap_eV": 0.0, "states_at_fermi_level_per_eV_per_atom": 0.26, "unenhanced_sommerfeld_coefficient_mJ_per_K2_per_mol_of_atoms": 0.62, "density_g_per_cm3": 14.26, "volume_Å3_per_atom": 17.08, "magnetic_order": "none", "formation_energy_with_spin_orbit_eV_per_atom": -0.207, "band_gap_with_spin_orbit_eV": 0.0, "states_at_fermi_level_with_spin_orbit_per_eV_per_atom": 0.26, "dimensions_of_bonding": 3, "is_polar": false, "nearest_neighbours_Å": {"Au–Al": 2.57, "Au–Zn": 2.63}, "neighbours": {"Au1": "2 Al at 2.57 and 2.69 Å, 2 Zn at 2.65 Å and 7 Au at 2.79 to 3.13 Å", "Au2": "2 Zn at 2.63 and 2.84 Å, 2 Al at 2.70 and 2.72 Å and 7 Au at 2.88 to 3.40 Å", "Zn": "8 Au (2 at 2.63, 4 at 2.65 and 2 at 2.84 Å)", "Al": "8 Au at 2.57 to 2.72 Å"}, "shortest_distances_of_other_pairs_Å": {"Al–Al": 3.17, "Zn–Al": 3.34}, "lowest_mixture_of_other_formulas": [{"formula": "Au7Al4", "space_group": "P2_1/m", "share_of_atoms": 0.458, "formation_energy_eV_per_atom": -0.349, "structure_is_from": "our own calculations"}, {"formula": "Au3Zn", "space_group": "Cmce", "share_of_atoms": 0.292, "formation_energy_eV_per_atom": -0.149, "structure_is_from": "the Materials Project"}, {"formula": "Au5Zn3", "space_group": "Ibam", "share_of_atoms": 0.25, "formation_energy_eV_per_atom": -0.192, "structure_is_from": "the Materials Project"}], "energy_above_that_mixture_meV_per_atom": 51}, "structure": {"cell": {"a": 7.002, "b": 9.985, "c": 6.203, "beta": 108.99}, "sites": [["Au", "8f", 0.1108, 0.194, 0.0917], ["Au", "8f", 0.1965, 0.4123, 0.4212], ["Zn", "4e", 0, 0.6324, 0.25], ["Al", "4e", 0, 0.9666, 0.25]], "relaxed_in": "r²SCAN", "before_relaxation": {"source": "a calculated one from the Alexandria database", "space_group": "C2/c", "cell": {"a": 7.091, "b": 10.041, "c": 6.284, "beta": 108.95}, "sites": [["Au", "8f", 0.1123, 0.194, 0.0957], ["Au", "8f", 0.1979, 0.4124, 0.4221], ["Zn", "4e", 0, 0.6332, 0.25], ["Al", "4e", 0, 0.9638, 0.25]]}}, "notes_on_the_results": {"notes": ["No lower state came from starting with parallel spins."]}, "run_times": {"relaxation_and_ground_state": ["The learned potential PET-MAD, first guess at the structure, which DFT may not use (12 atoms): 12 s on 4 vCPUs (Intel Xeon).", "r²SCAN single point, 2 runs (12 atoms): 18 s (160 k-points, light settings) and 22 s (45 k-points, spin-polarised) on 4 vCPUs (Intel Xeon).", "r²SCAN single point, 3 runs (12 atoms): from 8 s (160 k-points, spin-polarised, light settings) to 14 s (420 k-points) on 16 vCPUs (AMD EPYC), summing to 33 s.", "r²SCAN relaxation, 2 runs (12 atoms): 19 s (192 k-points, 8 steps) and 24 s (420 k-points, 7 steps) on 16 vCPUs (AMD EPYC).", "r²SCAN single point with band energies (12 atoms, 240 k-points, bands at 347 k-points): 29 s on 16 vCPUs (AMD EPYC).", "r²SCAN single point with density of states (12 atoms, 84 k-points, 672-point k-mesh for the density of states): 27 s on 16 vCPUs (Intel Xeon).", "r²SCAN+SOC single point with density of states (12 atoms, 84 k-points, 672-point k-mesh for the density of states): 37 s on 16 vCPUs (AMD EPYC).", "Together these used 49 vCPU-minutes."]}}